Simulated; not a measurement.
{"formula": "LaSc5Mg4", "space_group": "P4/mmm", "property": "a calculation that gave no result", "of": {"calculation": "magnetocrystalline anisotropy", "settings": {"functional": "r2SCAN", "self-consistent": false}}, "method": {"name": "magnetocrystalline anisotropy, for the crystal as relaxed in r²SCAN", "program": "dft"}, "notes": ["The remaining notes are on the crystal's structure and ground state.", "r²SCAN can give a metal moments that are too large, or that the real one lacks, and can choose the wrong order."], "structure": {"cell": {"a": 3.59, "c": 19.328}, "sites": [["La", "1a", 0, 0, 0], ["Sc", "1d", 0.5, 0.5, 0.5], ["Sc", "2h", 0.5, 0.5, 0.1248], ["Sc", "2h", 0.5, 0.5, 0.3138], ["Mg", "2g", 0, 0, 0.2198], ["Mg", "2g", 0, 0, 0.4067]], "relaxed_in": "r²SCAN", "starting_structure": "a calculated one from the Alexandria database"}, "ground_state": {"method": "r²SCAN", "program": "dft", "energy_above_hull_meV_per_atom": 54, "magnetic_order": "antiferromagnetic"}, "notes_on_the_results": {"notes": ["The anisotropy is not settled, since the spins' response to spin–orbit coupling could not be solved."]}, "run_times": {"this_calculation": ["r²SCAN single point with force-theorem magnetic anisotropy, stopped by an error (20 atoms, 121 k-points, spin-polarised): 5.8 min on 16 vCPUs (AMD EPYC)."]}}